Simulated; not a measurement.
{"formula": "Mg2TeSe", "space_group": "Cm", "property": "point defect", "of": {"defect": "interstitial Se"}, "method": {"name": "r²SCAN+rVV10 supercell at one k-point, searched from several starting structures in PBEsol, corrected for its size, and set against HSE06's band edges", "program": "VASP 6.6.1, with our DFT code for the band edges and the permittivity, and pydefect 0.10.1 for the correction"}, "notes": ["Charges from +2 to −2 were calculated, in a supercell of 48 atoms whose images lie 11.5 Å apart. There, at one mean-value k-point, away from Γ, VASP relaxed 18 defect structures with PBEsol, and then, with r²SCAN+rVV10, the best at each charge that the defect held. A relaxation stops, often at its first step in the second functional, once it is predicted to gain under 4 meV more in the first or 8 meV in the second, and that gain is counted. One that runs out of steps may have up to 50 meV left. The size correction (after Kumagai and Oba) uses a static permittivity of 7.0 to 7.1 by axis.", "The remaining notes are on the crystal's structure and ground state.", "The gap in r²SCAN+rVV10 is typically 20 to 30% too narrow, by our tests.", "With spin–orbit coupling a gap in r²SCAN+rVV10 is usually too narrow, so it needn't be nearer the real one than the gap without."], "caution": "Some of these results are doubtful; see the notes after them.", "values": {"host_band_gap_eV": 3.01, "stable_charges": [2, 0, -1, -2], "transition_levels": [{"charges": "+2/0", "above_valence_band_eV": 0.34, "below_conduction_band_eV": 2.67}, {"charges": "0/-1", "above_valence_band_eV": 2.23, "below_conduction_band_eV": 0.79}, {"charges": "-1/-2", "above_valence_band_eV": 2.32, "below_conduction_band_eV": 0.69}], "formation_energy_with_fermi_level_at_valence_band_top_eV": {"+2": 1.5, "+1": 2.07, "0": 2.19, "-1": 4.41, "-2": 6.73}, "formation_energy_with_fermi_level_in_mid_gap_eV": 2.19, "growth_for_these_energies": {"favours_the_defect": "most", "chemical_potentials_from_elements_at_0_K_eV": {"Se": -0.98}, "in_equilibrium_with": ["the phases into which the crystal would decompose, in its place", "solid MgSe from the Materials Project", "solid MgTe from the Materials Project", "solid MgTe₂ from the Materials Project"]}, "opposite_growth": {"chemical_potentials_from_elements_at_0_K_eV": {"Se": -2.95}, "in_equilibrium_with": ["the phases into which the crystal would decompose, in its place", "elemental Mg", "solid MgSe from the Materials Project"], "adds_to_formation_energy_eV": 1.97}, "unpaired_electrons": {"+2": 0, "0": 0, "-1": 1, "-2": 0}, "capture_of_a_carrier": {"charge_before": -1, "captures": "hole", "zero_phonon_line_eV": 2.22, "relaxation_energy_eV": 1.07, "mean_phonon_energy_meV": null, "huang_rhys_factor": null, "classical_barrier_to_nonradiative_capture_eV": null, "emission_peak_if_radiative_eV": 1.15, "emission_width_at_300_K_eV": 0.56}}, "structure": {"cell": {"a": 14.476, "b": 4.377, "c": 7.567, "beta": 100.3}, "sites": [["Mg", "2a", 0, 0, 0], ["Mg", "2a", 0.2345, 0, 0.7426], ["Mg", "2a", 0.4795, 0, 0.4596], ["Mg", "2a", 0.7451, 0, 0.2121], ["Te", "2a", 0.4294, 0, 0.7971], ["Te", "2a", 0.6741, 0, 0.5307], ["Se", "2a", 0.1814, 0, 0.0488], ["Se", "2a", 0.9257, 0, 0.2862]], "relaxed_in": "r²SCAN+rVV10", "starting_structure": "a calculated one from the Alexandria database"}, "ground_state": {"method": "r²SCAN+rVV10", "program": "our DFT code", "energy_above_hull_meV_per_atom": 26, "magnetic_order": "none"}, "notes_on_the_results": {"notes": ["Aligned by the mean electrostatic potential, HSE06's valence-band top lies 0.29 eV below r²SCAN+rVV10's, and its conduction-band bottom level with r²SCAN+rVV10's, whose gap is 2.72 eV with the supercell's settings. These values leave out spin–orbit coupling, which narrows the ground state's gap by 0.10 eV. Unless it is said below, a deep level stays put while those edges move, so its depth changes by that edge's shift.", "The level (+2/0) takes more than one electron at once (negative U), and there the charge +1 lies 0.23 eV higher.", "At a charge of −2, it has 4 Mg at 2.46 Å. At a charge of −1, with one unpaired electron and 74% of the atoms' spin on one Se and one Te, it has 4 Mg at 2.55 Å and 1 Te at 3.05 Å. At a charge of 0, it has 1 Se at 2.43 Å and 3 Mg at 2.51 to 2.74 Å, and one Se atom has moved 1.2 Å away from it. At a charge of +2, it has 1 Mg at 2.54 Å and 2 Te at 2.62 Å, and one Mg atom has moved 1.1 Å away from it.", "These energies put the crystal 26 meV per atom above its competing phases of other formulas, which is within the functional's error, so it is taken as level with them, which narrows the chemical potentials' range or fixes them. From its element at 0 K, whatever else that would form, it costs 0.98 eV less.", "At a charge of −1 the defect can capture a hole from the valence-band top, which frees 2.22 eV. The atoms then rearrange, by 34.5 amu^½ Å in mass-weighted distance, and give 1.07 eV to phonons, so the emission peaks at 1.15 eV. Of that relaxation, 0.12 eV is the correction for the cell's size, mostly for the ions' polarisation beyond it. The motion and its forces are only those within the cell. An atom moves by 1.5 Å or more, so that distance is too long if a like site lies nearer. By the forces that set off that motion, the phonons' mean energy is 16 meV, and so the Huang–Rhys factor is 67. That makes the band 0.31 eV wide at half its height in the cold, and 0.56 eV at 300 K. The two states' parabolas cross 0.31 eV up, which is the classical barrier to capture without light. Any error in HSE06's gap passes into these energies. One pair of parabolas doesn't describe so long a move, so the phonons' energy, the Huang–Rhys factor and the barrier can't be trusted. In our tests in GaN, this method's emission peaks were 0.15 to 0.9 eV too low.", "The charge −1 is stable by only 0.05 eV, which is within this method's error, so it may not be stable at all. Each charge's spin was chosen at a k-point that splits degenerate levels, and in PBEsol unless another came close there, so a higher one may be the true one. Only its likeliest places were calculated, so a lower one may have been missed. Only the nearest neighbours are listed, so longer bonds may be left out. HSE06 often makes so wide a gap too narrow, by a few tenths of an eV or, in the widest, by over 2 eV, so levels may lie further from one edge or both than is given, and one just inside the true gap may be missed. The edges' error also passes into the formation energies of charged states, and of those with a shallow or localised carrier.", "Another form of this crystal is 3 meV per atom lower, so this one may be unstable to a distortion that this supercell can't hold."], "on_the_method": {"known_error": "This sort of defect wasn't checked systematically, but donors' levels deeper than 0.1 eV were 0.4 eV from measured ones on average, and anion vacancies' 0.6 eV; formation energies were 0.5 eV off for Schottky and Frenkel pairs, nearly all in halides, and a like calculation of neutral oxygen vacancies was 0.8 eV off."}}, "run_times": {"this_property": ["Our DFT code, r²SCAN single point, 2 runs (8 atoms): 9 s (48 k-points) and 21 s (160 k-points) on 4 vCPUs (AMD EPYC).", "Our DFT code, r²SCAN single point with band energies, 3 runs (8 atoms, 48 k-points): from 12 s (bands at 16 k-points) to 26 s (bands at 97 k-points) on 4 vCPUs (AMD EPYC), summing to 50 s.", "Our DFT code, HSE06 single point with band energies (8 atoms, 48 k-points, bands at 1 k-point): 46 s on 16 vCPUs (AMD EPYC).", "Our DFT code, r²SCAN single point with band energies (8 atoms, 80 k-points, bands at 4 k-points): 24 s on 4 vCPUs (Intel Xeon).", "Our DFT code, r²SCAN DFPT Γ-point phonons, permittivity and Born charges with their ground state (8 atoms, 72 k-points, further k-points of its own for the field's response): 55 s on 16 vCPUs (Intel Xeon).", "pydefect, finite-size charge corrections, 18 runs: 1 to 3 s each on 4 vCPUs (AMD EPYC), summing to 38 s.", "Its runs, timed or not, include those on the perfect crystal, and any on an element, but not those behind its hull of competing phases."]}}